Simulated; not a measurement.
{"formula": "Nb4V2Mo3", "space_group": "P-3m1", "property": "magnetic moments under pressure", "method": {"name": "r²SCAN, from cells of slightly less and more volume with the shape and atoms relaxed, at 0 K", "program": "dft", "known_error": "In our tests of r²SCAN on three strongly magnetic metals, the net moment's fall with pressure was within 12% of the measured one in two of them, but three times too small in YFe₂, and in 29 crystals whose d ln m/d ln V was 1 or more, another meta-GGA found no magnetic order in half, and typically differed by a factor of two in the rest."}, "notes": ["The remaining notes are on the crystal's structure and ground state.", "r²SCAN can give a metal moments that are too large, or that the real one lacks, and can choose the wrong order."], "caution": "The crystal's structure or ground state is in some doubt; see the notes after the results.", "values": {"log_moment_slope_with_log_volume": 7.16, "hydrostatic_bulk_modulus_GPa": 190}, "structure": {"cell": {"a": 4.51, "c": 8.278}, "sites": [["Nb", "2c", 0, 0, 0.3294], ["Nb", "2d", "1/3", "2/3", 0.1099], ["V", "2d", "1/3", "2/3", 0.7699], ["Mo", "1a", 0, 0, 0], ["Mo", "2d", "1/3", "2/3", 0.448]], "relaxed_in": "r²SCAN", "starting_structure": "a calculated one from the Alexandria database"}, "ground_state": {"method": "r²SCAN", "program": "dft", "energy_above_hull_meV_per_atom": 56, "magnetic_order": "ferromagnetic", "kind_of_order_is_decided_in_this_method": false}, "notes_on_the_results": {"notes": ["With 2% less and more volume (steps of 0.02 in ln V), and the shape and atoms relaxed, in the same magnetic order, the pressure changes by +3.97 and −3.65 GPa, which is a bulk modulus of 190 GPa. Each 1% of volume changes a by 0.32% and c by 0.36%.", "The integral of the spin density's size, which is 0.32 μB per atom, changes by −14.52% when squeezed and by +14.12% when stretched, so d ln m/d ln V is 7.16. The net moment changes by −0.240 and +0.230 μB per formula unit.", "The remaining notes are on the crystal's structure and ground state.", "The magnetic order is undecided, since the lowest states are too close to rank with confidence."]}, "run_times": {"this_property": ["r²SCAN relaxation in a fixed cell, 5 runs (9 atoms, 726 k-points, spin-polarised): from 9 s (1 step) to 41 s (3 steps) on 16 vCPUs, summing to 2.2 min."]}}